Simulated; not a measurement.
{"formula": "AgTaO3", "space_group": "Pnma", "property": "spin–orbit splittings at the band edges", "method": {"name": "r²SCAN with spin–orbit coupling", "program": "dft", "known_error": "In our tests on 11 semiconductors with no atom heavier than tellurium, r²SCAN's split-off energies were typically 5% under the measured ones (in Carrier and Wei, arXiv:cond-mat/0403409), while its gaps are usually too narrow, and its spin splittings have had only one test against measurement (Sakano et al., arXiv:1205.3005)."}, "notes": ["The bands, and so the gap, were made self-consistent with spin–orbit coupling, with no atom moved.", "The crystal has an inversion, which with time reversal keeps every level twofold, so no band's spins are split.", "Coordinates of k are in the reciprocal axes of the conventional cell.", "The remaining notes are on the crystal's structure and ground state.", "r²SCAN puts Cu's and Ag's filled d levels too high, so such a compound's gap is typically 0.8 to 1.5 eV too narrow, and can close."], "values": {"r²SCAN_gap_without_the_coupling_eV": 2.32, "r²SCAN_gap_with_the_coupling_eV": 2.22, "valence_top_at": "zone-boundary point k = (0.5, 0, 0.5)", "conduction_bottom_at": "Γ", "valence_spin_splitting_meV": 0, "valence_spin_splitting_coefficient_α_eV_Å": 0, "conduction_spin_splitting_meV": 0, "conduction_spin_splitting_coefficient_α_eV_Å": 0}, "structure": {"cell": {"a": 5.585, "b": 7.851, "c": 5.525}, "sites": [["Ag", "4c", 0.0078, 0.25, 0.4983], ["Ta", "4a", 0, 0, 0], ["O", "4c", 0.4925, 0.25, 0.5585], ["O", "8d", 0.2233, 0.5295, 0.7226]], "relaxed_in": "r²SCAN", "starting_structure": "a calculated one from the Open Quantum Materials Database"}, "ground_state": {"method": "r²SCAN", "program": "dft", "energy_above_hull_meV_per_atom": 0, "magnetic_order": "none"}, "notes_on_the_results": {"notes": ["Without the coupling, neither edge is a threefold level that lies clear of the other bands, so no split-off energy is given."]}, "run_times": {"this_property": ["r²SCAN+SOC single point with band energies (20 atoms, 36 k-points, with a search for the band edges over many further k-points): 14 s on 16 vCPUs (AMD EPYC)."]}}